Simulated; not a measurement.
{"what": "the O 1s, In 3d and Hf 4f XPS lines at a defect", "defect": "a vacancy of O", "passivant": "2 H", "place": "0.0 Å into the amorphous HfO₂ from interface 2, amorphous In₃GaZn₂O₈ over amorphous HfO₂", "stack": "amorphous HfO₂ on amorphous In₃GaZn₂O₈", "model": "The clean cell has 260 atoms and is 11.0 × 11.0 Å in the plane. It repeats 14 Å of amorphous In₃GaZn₂O₈ and 12 Å of amorphous HfO₂, with no vacuum. The periodic stack has 14 Å of amorphous In₃GaZn₂O₈ and 12 Å of amorphous HfO₂, with two abrupt interfaces and no hydrogen. Both glasses were melted and quenched together, with walls to keep their cations from mixing, on the learned potential NEP89, and then annealed on the learned potential PET-MAD, while a restraint kept the layers from polarising along the normal. This one was chosen from 8 that r²SCAN relaxed, by their energies, gaps, built-in fields and odd coordinations. It was quenched as InGaZnO₄, and In then replaced half of the Ga, evenly in depth and on the sites with more neighbours. r²SCAN aged it by keeping whichever of 812 local disturbances lowered it, and relaxed its atoms and its period at a fixed area. The glass rearranged on that replacement, with atoms moving by up to 2.3 Å, so a site may have other neighbours than in the InGaZnO₄ stack. The disorder of so small a cell leaves a built-in field of about 0.4 V/nm in the amorphous In₃GaZn₂O₈, in r²SCAN. It is one model of many possible local structures.", "method": "XPS binding energies by ΔSCF in VASP 6.6.1, with plane waves to 420 eV and PAW potentials, in the screened hybrid HSE06, the meta-GGA r²SCAN and the GGA PBEsol, each self-consistent. A binding energy is the total energy with one core electron taken from one atom, less the ground state's, with the atoms held. The valence electrons relax about the hole. The hole is spherical and has no spin, and the other core electrons are frozen, so there are no multiplets, spin–orbit splittings, satellites or widths. The structures were relaxed beforehand in our DFT code's HSE06. The runs have the one k-point (¼, ¼, ¼). The electron leaves the cell, and the hole's periodic images are removed by this study's own solution of Komsa and Pasquarello's model, with the layers' calculated optical permittivities. That leaves a lone hole at its nearest interface, with the thick layer on each side going on for ever, and with any layer of under 8.5 Å between them as it is. No layer has free carriers. The defect has the lowest form that a search found near its site, from starts that were built by rule or proposed by learned potentials. It's named as it was built, and its bonds show what it became. Only a few of the added and near atoms have a hole. Most near ones were picked for a bond to an added atom or for the largest change of their potential in our DFT code, so they aren't typical. Each charge has the spin that a search for lower electronic states found in our DFT code, and keeps it with the hole. Of the charges that stayed at the defect, those given are up to three that HSE06 has lowest as the Fermi level crosses the upper half of the gap of amorphous In₃GaZn₂O₈, with the one at its top, and the neutral one of a bare O vacancy. None under −4 was tried, and those over +4 only for some impurities and added protons. The defect's own images are removed by that model too, with static permittivities, and its cell is lined up with the clean stack at the far atoms. The PAW files are Ga_d, H, Hf_sv_GW, In_d, O and Zn. VASP's warning from BRMIX comes once, as a charged cell's run starts from neutral atoms' densities, and is harmless there. Where mixing didn't settle, a run went on by direct minimisation, and any error from FEXCP is that first try's.", "known_errors": "Against measurements, this study's HSE06 values (r²SCAN's at metals) were off on average by 0.32 eV (28.4%) in 55 shifts of atoms at interfaces or defects (with the right sign in 50 of the 51 of 0.3 eV or more), 0.33 eV (12.1%) in 16 shifts between layers (with the right sign in 16 of the 16 of 0.3 eV or more) and 0.42 eV (42% of a typical shift of 1 eV) in 38 lines counted from another element's or from a metal's Fermi level. Our marks are 25% with nine right signs in ten for each of the first two groups, and 0.5 eV for the third. By those, the first misses. Without GeO₂'s values, whose miss led us to change Ge's PAW file, the first group was 0.29 eV (26.6%) off, and the first misses. 49 more measured values have no calculated one. A measured peak's assignment to a bonding is itself often inferred, and some were measured on another shell, as Ga's and Ge's 3d. Of the shifts in the first two groups, O's 12 were 0.50 eV (32.1%) off; In's 2 were 0.20 eV (41%) off, too small. As a test of the frozen core, HSE06's shifts between gas molecules were set against all-electron ΔSCF in PySCF: O 1s was, on average over 15 shifts, 0.02 eV (1%) off; In 3d was, in one shift, within 0.01 eV (1%); Hf 4f was, on average over 3 shifts, 0.29 eV (21%) too large. In r²SCAN, a cell of twice the area moved six shifts in three clean stacks by up to 0.04 eV (4% of a shift of 1 eV), and a 4 × 4 mesh of k-points by up to 0.01. A shift between two layers includes this model's interface dipole. Its error can only be judged from the band offsets, which have the functional's own error too. Over this study's defects the size checks average 0.02, 0.03 and 0.07 eV at charges 0, ±1 and ±2 (about 9, 3 and 6% of the initial-state changes), though far-reaching forms have none. At ±3 and ±4, where few have one, the correction for the defect's images averages 0.4 eV (25%). No higher charge has one, so those are the least sure. ", "notes": ["With the defect in charge +4, the passivant has left the vacancy's neighbours, and bonds only to O61 and O99; 11 bonds beyond the defect's own atoms have formed or broken, so the changes include a rearrangement of the stack.", "No value is given where the far atoms' levels don't move as a lone hole would move them, so that its images can't be removed. That is so in PBEsol for In39 in charge +4."], "conventions": "A shift is positive where the binding energy is higher, and counts from a layer's mean line in the clean stack: O 1s and In 3d from that of the amorphous In₃GaZn₂O₈ and O 1s and Hf 4f from that of the amorphous HfO₂. A mean line is that of the layer's regular inner atoms, with their mean initial state and the mean screening of up to three of them. A shift's initial-state part is that of the core's Kohn–Sham level in the ground state, and its final-state part is the rest, which comes from how the hole is screened. Where both layers have an element, each atom's shift counts from the layer in which it lies. No shift between the two layers is given, since this model's interface dipole is probably far from a real stack's. Each binding energy is calculated as a difference from the same line in a gas, and put on an absolute scale by the measured O 1s at 539.9 eV in H₂O (as given in Huang, J. Chem. Theory Comput., 20, 7990, 2024). A shift uses no measured value. The valence edge of amorphous In₃GaZn₂O₈ is its bulk's, at the layer's middle in the clean stack, in each functional's own bands, and a crystal's includes spin–orbit coupling. Its distance from this cell's last filled level is our DFT code's, with r²SCAN's for PBEsol. A measurement from the Fermi level is higher by that level's height over the edge. An IAO charge is an atom's charge in our DFT code's intrinsic atomic orbitals, in HSE06, without the hole. Atoms keep their numbers in the clean stack. A depth counts from the plane that divides two layers, which an interface's own atoms can lie on either side of. Interface 1 is amorphous In₃GaZn₂O₈ under amorphous HfO₂. Interface 2 is amorphous In₃GaZn₂O₈ over amorphous HfO₂. Added atoms follow the last. A change is an atom's binding energy with the defect, less its own in the clean stack. Places in Å count from the defect's centre, with z across the layers.", "mean_lines_of_the_clean_stack": [{"line": "In 3d", "layer": "amorphous In₃GaZn₂O₈", "inner_atoms": 18, "of_which_a_hole_counts_in_the_mean": 3, "shift_eV": "the zero", "In 3d binding energy from the valence edge of amorphous In₃GaZn₂O₈, less that of gaseous InCl₃ from the vacuum, eV": {"HSE06": -11.03, "r²SCAN": -10.23, "PBEsol": -9.99}, "standard_deviation_of_their_initial_state_shifts_in_PBEsol_eV": 0.2, "slope_of_the_layer's_initial_state_shifts_along_z_in_PBEsol_eV_per_nm": -0.44, "part of the line that is screening by the other layers, in the continuum model, eV": 0.0}, {"line": "O 1s", "layer": "amorphous In₃GaZn₂O₈", "inner_atoms": 45, "of_which_a_hole_counts_in_the_mean": 3, "shift_eV": "the zero", "O 1s binding energy from the valence edge of amorphous In₃GaZn₂O₈, eV": {"HSE06": 527.84, "r²SCAN": 528.68, "PBEsol": 529.04}, "standard_deviation_of_their_initial_state_shifts_in_PBEsol_eV": 0.3, "slope_of_the_layer's_initial_state_shifts_along_z_in_PBEsol_eV_per_nm": -0.44, "part of the line that is screening by the other layers, in the continuum model, eV": 0.0}, {"line": "Hf 4f", "layer": "amorphous HfO₂", "inner_atoms": 20, "of_which_a_hole_counts_in_the_mean": 3, "shift_eV": "the zero", "Hf 4f binding energy on a scale that puts the mean O 1s line of the amorphous HfO₂ at 531 eV, less that of gaseous HfF₄ from the vacuum, eV": {"HSE06": -8.03, "r²SCAN": -7.96, "PBEsol": -8.09}, "standard_deviation_of_their_initial_state_shifts_in_PBEsol_eV": 0.27, "slope_of_the_layer's_initial_state_shifts_along_z_in_PBEsol_eV_per_nm": 0.06, "part of the line that is screening by the other layers, in the continuum model, eV": 0.0}, {"line": "O 1s", "layer": "amorphous HfO₂", "inner_atoms": 43, "of_which_a_hole_counts_in_the_mean": 3, "shift_eV": "the zero", "standard_deviation_of_their_initial_state_shifts_in_PBEsol_eV": 0.28, "slope_of_the_layer's_initial_state_shifts_along_z_in_PBEsol_eV_per_nm": 0.06, "part of the line that is screening by the other layers, in the continuum model, eV": 0.0}], "the_same_atoms_in_the_clean_stack": [{"atom": "O61", "place": "0.5 Å into the amorphous HfO₂ from interface 2", "bonds_angstrom": {"Hf151": 2.03, "Hf150": 2.093, "In39": 2.259}, "bond_angles_degrees": [101, 106, 138], "iao_charge": -0.78, "O 1s shift, eV": {"HSE06": -0.13, "r²SCAN": -0.14, "PBEsol": -0.17}, "parts_of_PBEsol's_shift_eV": {"initial_state": 0.04, "final_state": -0.21}}, {"atom": "O99", "place": "0.3 Å into the amorphous HfO₂ from interface 2", "bonds_angstrom": {"Zn46": 1.913, "Hf148": 1.992, "Zn53": 2.116}, "bond_angles_degrees": [94, 126, 128], "iao_charge": -1.1, "O 1s shift, eV": {"HSE06": -0.03, "r²SCAN": 0.0, "PBEsol": -0.02}, "parts_of_PBEsol's_shift_eV": {"initial_state": 0.2, "final_state": -0.22}}, {"atom": "In39", "place": "1.0 Å into the amorphous In₃GaZn₂O₈ from interface 2", "bonds_angstrom": {"O70": 2.118, "O125": 2.139, "O225": 2.157, "O61": 2.259, "O181": 2.313, "O102": 2.335}, "iao_charge": 1.18, "In 3d shift, eV": {"HSE06": 0.27, "r²SCAN": 0.27, "PBEsol": 0.23}, "parts_of_PBEsol's_shift_eV": {"initial_state": 0.27, "final_state": -0.04}}, {"atom": "Hf162", "place": "2.0 Å into the amorphous HfO₂ from interface 2", "bonds_angstrom": {"O204": 2.041, "O247": 2.058, "O256": 2.074, "O125": 2.13, "O106": 2.134, "O219": 2.149}, "iao_charge": 1.55, "Hf 4f shift, eV": {"HSE06": 0.06, "r²SCAN": 0.04, "PBEsol": 0.02}, "parts_of_PBEsol's_shift_eV": {"initial_state": 0.03, "final_state": -0.01}}], "with_the_defect": [{"charge": "+4", "net_spin_moment_mu_B": 0, "Fermi levels at which our DFT code's HSE06 has it lowest of the charges that stayed at the defect, in eV over the valence edge of amorphous In₃GaZn₂O₈ where that layer comes nearest, in a gap of 2.26 eV": [0.0, 2.26], "place": "at interface 2", "new_bonds_angstrom": {"In27–O240": 2.14, "In39–O204": 2.29, "Zn53–O67": 1.99, "O61–H261": 1.01, "O92–Hf180": 2.31, "O99–H262": 0.98, "Hf142–O199": 2.19}, "broken_bonds_angstrom": {"In6–O75": 3.07, "In27–O207": 3.52, "Zn53–O99": 2.77, "Hf145–O204": 3.26, "Hf155–O238": 3.53, "Hf158–O219": 3.25, "Hf159–O199": 3.78, "Hf166–O184": 2.98}, "atoms_with_a_hole": [{"atom": "O61", "which": "bonded to the added H", "place": "0.5 Å into the amorphous HfO₂ from interface 2", "bonds_angstrom": {"H261": 1.013, "Hf150": 2.27, "Hf151": 2.326, "In39": 2.364}, "iao_charge": -0.79, "O 1s shift, eV": {"HSE06": 1.9, "r²SCAN": 1.83, "PBEsol": 1.58}, "parts_of_PBEsol's_shift_eV": {"initial_state": 1.39, "final_state": 0.19}, "change_eV": {"HSE06": 2.03, "r²SCAN": 1.96, "PBEsol": 1.75}, "parts_of_PBEsol's_change_eV": {"initial_state": 1.35, "final_state": 0.4}}, {"atom": "O99", "which": "bonded to the added H", "place": "0.1 Å into the amorphous HfO₂ from interface 2", "bonds_angstrom": {"H262": 0.983, "Zn46": 1.985, "Hf148": 2.12}, "bond_angles_degrees": [98, 130, 132], "iao_charge": -0.94, "O 1s shift, eV": {"HSE06": 2.34, "r²SCAN": 2.27, "PBEsol": 1.99}, "parts_of_PBEsol's_shift_eV": {"initial_state": 1.61, "final_state": 0.38}, "change_eV": {"HSE06": 2.37, "r²SCAN": 2.26, "PBEsol": 2.01}, "parts_of_PBEsol's_change_eV": {"initial_state": 1.4, "final_state": 0.61}}, {"atom": "In39", "which": "1.7 Å from the defect's centre", "place": "1.0 Å into the amorphous In₃GaZn₂O₈ from interface 2", "bonds_angstrom": {"O70": 2.156, "O102": 2.174, "O225": 2.213, "O181": 2.252, "O204": 2.287, "O61": 2.364}, "iao_charge": 1.18, "In 3d shift, eV": {"HSE06": 1.37, "r²SCAN": 1.28}, "change_eV": {"HSE06": 1.1, "r²SCAN": 1.01}}, {"atom": "Hf162", "which": "2.3 Å from the defect's centre", "place": "2.1 Å into the amorphous HfO₂ from interface 2", "bonds_angstrom": {"O247": 1.957, "O204": 2.035, "O106": 2.052, "O256": 2.063, "O219": 2.074}, "iao_charge": 1.54, "Hf 4f shift, eV": {"HSE06": 1.04, "r²SCAN": 0.95, "PBEsol": 0.84}, "parts_of_PBEsol's_shift_eV": {"initial_state": 0.81, "final_state": 0.03}, "change_eV": {"HSE06": 0.98, "r²SCAN": 0.91, "PBEsol": 0.82}, "parts_of_PBEsol's_change_eV": {"initial_state": 0.78, "final_state": 0.04}}], "near_atoms_angstrom": {"O204": [-0.56, 1.43, -0.46], "In39": [1.09, 0.88, 1.03], "O61": [2.14, -0.6, -0.49], "Hf162": [-0.81, 0.3, -2.13], "O230": [-0.77, -2.25, 1.14], "H262": [-2.26, 1.47, -0.21], "O256": [-2.15, -1.05, -1.33], "H261": [2.59, -1.11, 0.26], "O106": [0.16, -1.48, -2.47], "Zn50": [-1.18, -0.95, 2.51], "Hf155": [-1.04, -2.7, -0.81], "O96": [-1.99, 0.91, 2.47], "In32": [1.25, -2.81, 1.71], "O99": [-3.22, 1.63, -0.14], "Zn53": [-1.18, 3.48, -0.4], "Hf151": [2.18, -2.19, -2.19], "Zn46": [-3.59, 0.4, 1.38], "O75": [3.19, -1.86, 1.42], "Hf150": [3.8, 0.58, -1.49], "O207": [4.67, -1.31, -0.89], "In31": [4.4, -3.12, 0.19]}, "PBEsol's initial-state changes of the near atoms' lines, with no hole, eV": {"O204 1s": 1.34, "In39 3d": 0.97, "O61 1s": 1.35, "Hf162 4f": 0.78, "O230 1s": 0.7, "O256 1s": 0.99, "O106 1s": 0.85, "Zn50 2p": 0.71, "Hf155 4f": 0.28, "O96 1s": 0.67, "In32 3d": 0.65, "O99 1s": 1.4, "Zn53 2p": 1.1, "Hf151 4f": 0.84, "Zn46 2p": 0.54, "O75 1s": 0.55, "Hf150 4f": 0.8, "O207 1s": 0.18, "In31 3d": 0.28}}], "agreement_of_the_functionals_on_the_changes": {"margin": 0.1, "all methods": {"on_each_atom's_sign": {"agree": 4, "disagree": 0}, "on_each_pair's_order": {"agree": 5, "disagree": 0, "too_close_to_tell": 1}}, "r²SCAN against HSE06": {"on_each_atom's_sign": {"agree": 4, "disagree": 0}, "on_each_pair's_order": {"agree": 5, "disagree": 0, "too_close_to_tell": 1}, "mean_difference": -0.085, "mean_absolute_difference_as_percent_of_the_mean_size": 5.2, "mean_absolute_difference_in_changes_between_atoms_as_percent_of_their_mean_size": 2.7}, "PBEsol against HSE06": {"on_each_atom's_sign": {"agree": 3, "disagree": 0}, "on_each_pair's_order": {"agree": 3, "disagree": 0}, "mean_difference": -0.267, "mean_absolute_difference_as_percent_of_the_mean_size": 14.9, "mean_absolute_difference_in_changes_between_atoms_as_percent_of_their_mean_size": 14.4}}, "median minutes for one hole on 32 CPUs, with each functional starting from the last one's orbitals": {"PBEsol": 10.7, "r²SCAN": 8.6, "HSE06": 102.5}, "run_times": ["single points of the ground state in VASP, in PBEsol, then r²SCAN, then HSE06, 2 runs (260 to 261 atoms): 5,543 to 9,295 s each on 32 vCPUs (AMD EPYC, Intel Xeon).", "single points with a core hole in VASP, in PBEsol, then r²SCAN, then HSE06, 20 runs (260 to 261 atoms): 4,369 to 14,204 s each on 32 vCPUs (AMD EPYC, Intel Xeon)."]}